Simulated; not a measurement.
{"formula": "Mg2Rh", "space_group": "I4/mmm", "property": "surface energy and work function", "of": {"face": "(1 0 1)", "termination": "half a plane of Rh, with Mg at 1.08 Å beneath it as cut"}, "method": {"name": "r²SCAN on a slab", "program": "dft", "known_error": "In our r²SCAN tests, work functions were 0.2 eV too low on average and up to 0.7 (37 faces of 16 crystals), and five elements' mean surface energies within 21% of measurement; compounds' are untested."}, "notes": ["The surface stress is rough: in our test on one face of a metal, it went from 0.8 to 1.9 N/m with the mesh and the thickness.", "The cut leaves half of one plane on each side, and a face that ends in a whole plane can have very different values.", "The cut breaks 24.0 Mg–Mg (3.10 to 3.18 Å) and 24.0 Mg–Rh (2.67 Å) bonds per nm², for the two new faces together.", "The slab is bare and stoichiometric. A learned potential (PET-OMat) chose its cut and starting positions, from which r²SCAN relaxed it. A reconstruction may have been missed, and no other thickness was tried."], "values": {"surface_energy_J_per_m2": 1.5, "work_function_eV": 3.64, "tensile_surface_stress_averaged_over_directions_N_per_m": 0.8, "outer_atoms_move_out_from_slab_middle_A": {"Rh": -0.38}}, "structure": {"cell": {"a": 3.184, "c": 9.988}, "sites": [["Mg", "4e", 0, 0, 0.3563], ["Rh", "2a", 0, 0, 0]], "relaxed_in": "r²SCAN", "starting_structure": "a calculated one from the Materials Project", "slab": {"atoms": 30, "thickness_A": 15.2, "surface_cell": {"a": 3.18, "b": 10.48, "gamma": 90.0}}}, "ground_state": {"method": "r²SCAN", "program": "dft", "energy_above_hull_meV_per_atom": 0, "magnetic_order": "none"}, "notes_on_the_results": {"notes": ["Relaxing forms new Mg–Rh bonds of 2.72 Å in place of severed ones.", "Another cut of this face gives 1.55 J/m²."]}, "run_times": {"this_property": ["The learned potential PET-OMat, first guess at the structure, which DFT may not use (3 atoms): 7 s on 4 vCPUs (Intel Xeon).", "The learned potential PET-OMat, screening and relaxations of candidate slabs, 3 runs (at most 112 atoms): from 37 s (1 face) to 52 s (12 faces) on 16 vCPUs (Intel Xeon), summing to 2.2 min.", "r²SCAN relaxation in a fixed cell (9 atoms, 144 k-points, cell with vacuum, 5 steps): 20 s on 4 vCPUs (AMD EPYC).", "r²SCAN relaxation in a fixed cell, 3 runs (cell with vacuum, 4 steps): from 18 s (15 atoms, 84 k-points) to 62 s (30 atoms, 48 k-points) on 16 vCPUs (AMD EPYC), summing to 1.8 min.", "r²SCAN single point, 5 runs: from 20 s (9 atoms, 289 k-points, cell with vacuum) to 36 s (6 atoms, 2,244 k-points) on 4 vCPUs (AMD EPYC), summing to 2.5 min.", "r²SCAN single point, 3 runs (cell with vacuum): from 28 s (15 atoms, 170 k-points) to 60 s (30 atoms, 102 k-points) on 16 vCPUs (AMD EPYC), summing to 2.1 min.", "Together these used 1.8 vCPU-hours.", "These runs were for 4 cuts of its faces together."]}}